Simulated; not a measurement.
{"formula": "YbCd6", "space_group": "I23", "property": "relaxed structure and ground state", "method": {"name": "LDA", "program": "dft", "in_general": "The crystal is relaxed with density functional theory in a plane-wave PAW code, using LDA, the local density approximation, with spin. DFT starts from a learned potential's guess (PET-MAD or PET-OMat) where that lies near the starting structure, and from the starting structure too where the guess goes far. A few collinear magnetic orders are tried wherever a moment survives, and the relaxation keeps the starting symmetry unless such an order lowers it. All this is at 0 K, for perfectly ordered crystals, without zero-point energy, spin–orbit coupling, a Hubbard U or long-range dispersion forces.", "caveats": ["Its PAW files were made for PBE, and in tests two programs' LDA formation energies typically differed by 0.01 eV per atom, and by 0.02 in oxides.", "In the real crystal, the Cd₄ tetrahedron at the centre of each cluster takes several orientations at random. Here they all have the same idealised one, with corners on the threefold axes."]}, "notes": ["Yb's 4f electrons are in the valence. Functionals often place such levels poorly, and we haven't tested LDA on them."], "values": {"volume_Å3_per_atom": 20.77, "density_g_per_cm3": 9.68, "formation_energy_eV_per_atom": -0.234, "band_gap_eV": 0.0, "magnetic_order": "none"}, "structure": {"cell": {"a": 15.168}, "sites": [["Yb", "24f", -0.0017, 0.1875, 0.3], ["Cd", "24f", -0.0004, 0.2393, 0.093], ["Cd", "8c", 0.4341, 0.4341, 0.4341], ["Cd", "24f", 0.2001, 0.1174, 0.3397], ["Cd", "8c", 0.1572, 0.1572, 0.1572], ["Cd", "24f", -0.0012, 0.4043, 0.3435], ["Cd", "12d", 0.4067, 0, 0], ["Cd", "8c", 0.8288, 0.8288, 0.8288], ["Cd", "24f", 0.7994, 0.8835, 0.6548], ["Cd", "12e", 0.1868, 0, 0.5]], "relaxed_in": "LDA", "starting_structure": "one of 1971 from the Crystallography Open Database, in which we moved one misplaced Cd site", "before_relaxation": {"space_group": "I23", "cell": {"a": 15.638}, "sites": [["Yb", "24f", 0, 0.1879, 0.3014], ["Cd", "24f", 0, 0.2305, 0.0914], ["Cd", "8c", 0.43, 0.43, 0.43], ["Cd", "24f", 0.201, 0.114, 0.3434], ["Cd", "8c", 0.1645, 0.1645, 0.1645], ["Cd", "24f", 0, 0.4055, 0.3488], ["Cd", "12d", 0.4065, 0, 0], ["Cd", "8c", 0.8355, 0.8355, 0.8355], ["Cd", "24f", 0.799, 0.886, 0.6566], ["Cd", "12e", 0.1956, 0, 0.5]]}}, "notes_on_the_results": {"notes": ["Relaxed YbCd₆: space group I23, 84 atoms in the primitive cell, 20.77 Å³ per atom, 9.68 g/cm³", "Neighbours: Yb has 16 Cd at 3.18 to 3.58 Å. Cd1, Cd7 and Cd8 have 7 Cd at 2.77 to 3.03 Å and 3 Yb at 3.18 to 3.32 Å. Cd2 has 7 Cd (1 at 2.77, 3 at 2.83 and 3 at 2.84 Å). Cd3 has 7 Cd at 2.85 to 3.02 Å and 3 Yb (1 at 3.20 and 2 at 3.30 Å). Cd4 has 6 Cd (3 at 2.87 and 3 at 2.91 Å) and 3 Yb at 3.27 Å. Cd5 has 9 Cd at 2.75 to 3.13 Å and 3 Yb (1 at 3.35, 1 at 3.39 and 1 at 3.40 Å) [distorted icosahedron]. Cd6 has 9 Cd at 2.83 to 3.17 Å and 2 Yb at 3.27 Å. Cd9 has 10 Cd at 2.75 to 3.17 Å and 2 Yb at 3.58 Å [icosahedron].", "DFT ends in this structure both from the starting structure and from a learned potential's guess.", "Formation energy: −0.234 eV per atom, from fcc Yb (space group Fm-3m) and hcp Cd (space group P6_3/mmc).", "Magnetism: no moments. No lower state came from starting with parallel spins.", "Band gap (LDA): none, so it is a metal. The density of states at the Fermi level, averaged over about 0.1 eV, is 0.52 per eV per atom."]}, "run_times": {"this_calculation": ["The learned potential PET-MAD, first guess at the structure, which DFT may not use (84 atoms): 17 s on 4 vCPUs (AMD EPYC).", "LDA single point, 5 runs (84 atoms): from 2.0 min (3×3×3 k-mesh, light settings) to 8.1 min (3×3×3 k-mesh, spin-polarised, light settings) on 16 vCPUs (AMD EPYC), summing to 20 min.", "LDA relaxation, 2 runs (84 atoms): 5.8 min (2×2×2 k-mesh, 5 steps) and 27 min (3×3×3 k-mesh, 6 steps) on 16 vCPUs (AMD EPYC).", "LDA single point with band energies (84 atoms, 3×3×3 k-mesh, bands at 25 k-points): 53 min on 16 vCPUs (AMD EPYC).", "Together these used 28 vCPU-hours."]}}